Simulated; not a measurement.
{"formula": "BaAuF6", "space_group": "C2/m", "property": "Mössbauer parameters", "of": {"nucleus": "197Au"}, "method": {"name": "r²SCAN", "program": "dft", "known_error": "Those of linear gold(I) were 11 to 38% too small, and those of square-planar gold(III) up to 1.9 mm/s off, most of all where the measured one is near zero. These runs use the DFT code's usual PAW data, as the ground state did."}, "notes": ["The hyperfine field rests on the calculated magnetic order, leaves out its orbital and dipolar parts, which can be as large, and isn't given as a value. It has hardly been tested at this nucleus, and may be several times off.", "Spin–orbit coupling is left out, which can move the gradients at and beside Au. In our tests it moved some heavy elements' by next to nothing, and Bi's in Bi₂Se₃ by over half.", "The gradients are those of the magnetic state, whose order, uneven filling of the orbitals or slight distortion can give a site a gradient or an asymmetry that the structure's symmetry forbids.", "The remaining notes are on the crystal's structure and ground state.", "r²SCAN can choose the wrong magnetic order, or give one to a crystal that really has none."], "caution": "The crystal's structure or ground state is in some doubt; see the notes after the results.", "structure": {"cell": {"a": 8.297, "b": 5.627, "c": 6.051, "beta": 103.25}, "sites": [["Ba", "2a", 0, 0, 0], ["Au", "2d", 0, 0.5, 0.5], ["F", "4i", 0.3349, 0, 0.1541], ["F", "8j", 0.1068, 0.2563, 0.3619]], "relaxed_in": "r²SCAN", "starting_structure": "a calculated one from the Alexandria database"}, "values": {"sites": {"Au": {"isomer_shift_mm_per_s": null, "quadrupole_splitting_mm_per_s": -1.15, "Vzz_1e21_V_per_m2": -10.9, "asymmetry": 0.0, "Vzz_axis": "at 89° to its shortest bond (to F)", "contact_hyperfine_field_T": null}}}, "ground_state": {"method": "r²SCAN", "program": "dft", "energy_above_hull_meV_per_atom": 113, "magnetic_order": "antiferromagnetic", "kind_of_order_is_decided_in_this_method": false}, "notes_on_the_results": {"notes": ["The parameters are for atoms at rest. Velocities are for the γ ray of 77.3 keV. The splitting has the sign of eQVzz, for the ground level's tabulated quadrupole moment Q of +547 mb (Stone, IAEA, INDC(NDS)-0833, 2021).", "At Au the isomer shift comes out as −1.00 mm/s.", "At Au the calculation gives a contact hyperfine field of size 3.0 T.", "By Löwdin's projections in the DFT code, Au's d orbitals hold 8.53 electrons, and dxy + dx²−y² − (dxz + dyz)/2 − dz² is −0.49, with z along the axis of Vzz. These counts move charge from anions to cations, so they compare only between sites with like neighbours, and to about 0.03 electron. A positive imbalance makes Vzz more positive, but uneven p orbitals, which aren't counted, often outweigh it.", "The isomer shift is against a source in Pt, from the density at the nucleus by a straight line that is fitted to the measured shifts of 12 sites. It misses those by nearly a fifth of their range, so the shift isn't given as a value.", "The remaining notes are on the crystal's structure and ground state.", "The crystal's relaxation moved far from the starting structure.", "Another structure of this formula, one from OQMD in space group P-1, lies 90 meV per atom below the crystal.", "The magnetic order is undecided, since the lowest states are too close to rank with confidence.", "The gap depends on the order: in r²SCAN and on the same k-points, another state, with a net moment of 1.0 μB per formula unit, has a gap that is 0.16 eV narrower.", "Without a U, the gap in r²SCAN of a compound with moments on an open d shell can be several times too narrow."]}, "run_times": {"this_property": ["r²SCAN single point with electric field gradients (16 atoms, 144 k-points, spin-polarised): 2.8 min on 4 vCPUs (Intel Xeon).", "r²SCAN single point (16 atoms, 144 k-points, spin-polarised): 36 s on 16 vCPUs (AMD EPYC).", "Together these used 21 vCPU-minutes."]}}